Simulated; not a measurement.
{"formula": "K3SbSeS3", "space_group": "R3c", "property": "lattice thermal conductivity", "of": {"temperature_K": 600}, "method": {"name": "the phonons' Boltzmann equation with three-phonon, four-phonon and isotope scattering, and wave-like tunnelling between branches, on forces from r²SCAN+rVV10", "program": "The DFT code, phono3py 4.13 and FourPhonon 1.3, with our own scripts for the force constants", "known_error": "In our tests near 300 K, some in PBEsol, crystals that were too anharmonic for this method or had imaginary modes came out at 0.3 to 4 times the measured value."}, "notes": ["Se and S are ordered here on sites with like surroundings, over which a real sample may mix them at random. The conductivity is the ordered model's. Scattering by disorder is left out, so the disordered alloy's may be several times lower, above all where it mixes unlike masses.", "Wavevectors q are in the reciprocal axes of the conventional cell.", "The values leave out spin–orbit coupling.", "The remaining notes are on the crystal's structure and ground state.", "The gap in r²SCAN+rVV10 is typically 20 to 30% too narrow, by our tests."], "caution": "Some of these results are doubtful; see the notes after them.", "values": {"conductivity_W_per_m_K": null}, "structure": {"cell": {"a": 11.052, "c": 13.24}, "sites": [["K", "18b", 0.0091, 0.4648, 0], ["Sb", "6a", 0, 0, 0.0052], ["Se", "6a", 0, 0, 0.1933], ["S", "18b", 0.1944, 0.4366, 0.6122]], "relaxed_in": "r²SCAN+rVV10", "starting_structure": "a calculated one, made by putting other elements into a structure from the Materials Project or the Crystallography Open Database and relaxing it with the learned potential PET-OMat"}, "ground_state": {"method": "r²SCAN+rVV10", "program": "dft", "energy_above_hull_meV_per_atom": 0, "magnetic_order": "none"}, "notes_on_the_results": {"notes": ["The conductivity isn't settled, since in displacements as large as thermal motion's at 600 K the cubic forces are 32.6% of the harmonic ones, and we trust force constants of the lattice at rest only up to 30%. The fitted force constants give no imaginary phonon.", "Its phonons' widths are on average 14.6% of their frequencies, where we trust this perturbation theory only up to 8%. Without four-phonon scattering, whose calculated rates are unsure once they are so high, the mean width would be 8.9%. The solution itself came to 0.30 W/(m K), as a mean over directions. That and the figures below may be far off, and count as no values. In our tests, crystals that were too anharmonic mostly came out at 0.4 to 0.9 times their measured conductivities, but CuI at 4 times. The force constants were fitted to the forces in 86 randomly displaced supercells, with Born charges found by perturbation theory with r²SCAN.", "By direction, the solution came to 0.30 W/(m K) in the plane of a and b, and 0.31 along c.", "The heat capacity is 1.40 MJ/(m³ K). In displacements as large as classical thermal motion's, the cubic forces are 33% of the harmonic ones. The strongest bonds set that figure, which says little of a loosely held atom. Over all the modes, most of which carry little heat, the phonons' widths are on average 14.6% of their frequencies, and would be 8.9% without four-phonon scattering. Four-phonon collisions make 40% of the scattering of those that carry the heat.", "Half of the heat is carried by phonons below 42 cm⁻¹, and nine tenths below 151, in a spectrum that reaches 381 and whose widest gap runs from 256 to 355. Half is carried by free paths of over 0.71 nm, in modes that hold 3.8% of the heat capacity. Half is carried by phonons that are faster than 1.2 km/s, and half by those that live longer than 0.58 ps. These medians follow whichever modes still carry the heat, so more scattering can raise them.", "By frequency, in steps of 25 cm⁻¹ from zero, the shares of the heat are 24, 36, 11, 6, 7, 6, 2, 1, 1 and 2%, with 4% above 250. By branch, counted from the lowest at each wavevector, the first 6 carry 17, 16, 17, 4, 7 and 1%, and the other 42 together 38%.", "These are the 8 modes with the largest shares of the heat on this mesh of 375 wavevectors, each with its number of equivalent wavevectors, its frequency, speed and lifetime, and their joint share: branch 3 at q = (0, 0, 1/5), ×2, 14 cm⁻¹, 2.8 km/s, 12 ps, 6.7%; branch 1 at q = (0, 1/5, 1/5), ×6, 13 cm⁻¹, 1.8 km/s, 2.2 ps, 1.8%; branch 3 at q = (0, 0, 2/5), ×2, 28 cm⁻¹, 2.6 km/s, 4.0 ps, 1.6%; branch 1 at q = (1/5, 0, 1/5), ×6, 11 cm⁻¹, 1.4 km/s, 2.6 ps, 1.3%; branch 1 at q = (1/5, 0, 2/5), ×6, 17 cm⁻¹, 1.8 km/s, 2.0 ps, 1.2%; branch 2 at q = (1/5, 0, 0), ×6, 15 cm⁻¹, 2.2 km/s, 0.82 ps, 1.2%; branch 3 at q = (0, 1/5, 1/5), ×6, 26 cm⁻¹, 2.6 km/s, 0.69 ps, 1.1%; branch 2 at q = (1/5, 1/5, 1/5), ×12, 22 cm⁻¹, 1.8 km/s, 0.83 ps, 1.1%. The modes nearest Γ also stand for the longer waves that the mesh misses, so their shares, and those of the lowest frequencies, depend on the mesh. The four-phonon rates are sampled at random, so the lifetime and share of a mode that is scattered mostly that way can be far off.", "It would be 31% higher without four-phonon scattering, the same with one isotope of each element, and 1% lower by relaxation times, which treat every collision as resisting the flow. Tunnelling between modes gives 68% of it, or 0.21 W/(m K), which is left out of the shares of the heat above. Our own correction for the longest sound waves, which phono3py's mesh samples poorly, gives 2% of the conductivity. In grains of 100 nm, whose walls scatter every phonon, it is 0.30 W/(m K), or 100% as much. That includes 0.21 W/(m K) of tunnelling, which was calculated again with the walls' scattering added to the modes' widths. Of the heat in those grains, tunnelling aside, half is carried below 43 cm⁻¹ and nine tenths below 156, and the lowest three branches carry 48%. With tunnelling, the conductivity within such a grain is 0.29 W/(m K) along a, 0.29 along b and 0.31 along c. Tunnelling isn't calculated again for the mean values without four-phonon scattering and with one isotope of each element, but is held at 0.21 W/(m K).", "By the fitted force constants, the lowest optical mode at Γ is 29 cm⁻¹, with 64% of its kinetic energy on K and 24% on Se; and the lowest mode of the waves that double the cell, at q = (1/2, 0, 1/2), is 23 cm⁻¹, with 47% of its kinetic energy on K, 19% on Sb, 18% on S and 16% on Se. Under 40 cm⁻¹ the fit can be off by tens of cm⁻¹, and can hide a weak instability. A mode can be low because its atoms are heavy, so these shares needn't show which atom is held most loosely.", "At 600 K its phonons are strongly damped. Heat then also shifts their frequencies, which is left out, and can change the value by a third or more.", "A separate calculation of its harmonic spectrum, by frozen waves, found no imaginary mode at its own wavevectors."]}, "run_times": {"this_property": ["Drawing of randomly displaced supercells: 2 s on 4 vCPUs (AMD EPYC).", "r²SCAN+rVV10 single point, 90 runs: from 7 s (48 atoms, 6 k-points) to 40 s (80 atoms, 4 k-points) on 16 vCPUs, summing to 26 min.", "r²SCAN DFPT permittivity and Born charges with their ground state (16 atoms, 32 k-points, further k-points of its own for the field's response): 21 s on 16 vCPUs (Intel Xeon).", "phono3py and FourPhonon, phonon Boltzmann transport with three-phonon scattering and randomly sampled four-phonon processes, after a fit of force constants to given forces (16 atoms, 375 three-phonon q-points): 3.5 min on 16 vCPUs (Intel Xeon).", "Together these used 8.1 vCPU-hours."]}}